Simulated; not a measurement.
{"formula": "V2WO8", "space_group": "Cm", "property": "point defect", "of": {"defect": "interstitial H"}, "method": {"name": "DD-RSH-CAM supercell at one k-point, with the atoms held where r²SCAN left them after a search in PBEsol, and corrected for its size", "program": "Our DFT code for the hybrid's energies, with VASP 6.6.1 for the search and the defect's orbitals, our DFT code for the band gap and the permittivities, and pydefect 0.10.1 for the correction", "known_error": "This sort of defect wasn't checked systematically, but donors' levels deeper than 0.1 eV were 0.4 eV from measured ones on average, and anion vacancies' 0.2 eV. Those checks against measurement, and any on this hybrid's levels in the notes, took its energies from VASP, and weren't repeated with our DFT code's, which are used here."}, "notes": ["Charges from +1 to −1 were calculated, in a supercell of 99 atoms whose images lie 11.0 Å apart. There, at one mean-value k-point, away from Γ, VASP relaxed ten defect structures with PBEsol, and then, with r²SCAN, the best at each charge that the defect held. A relaxation stops, often at its first step in the second functional, once it is predicted to gain under 4 meV more in the first or 8 meV in the second, and that gain is counted. One that runs out of steps may have up to 50 meV left. The size correction (after Kumagai and Oba) uses a static permittivity of 6 to 127 by axis.", "Only its likeliest places were calculated, so a lower one may have been missed. Only the nearest neighbours are listed, so longer bonds may be left out.", "The remaining notes are on the crystal's structure and ground state.", "The gap in r²SCAN is typically 20 to 30% too narrow, by our tests."], "caution": "Some of these results are doubtful; see the notes after them.", "values": {"host_band_gap_eV": 3.74, "stable_charges": [1, 0], "further_charges_may_be_stable": true, "transition_levels": [{"charges": "+1/0", "above_valence_band_eV": 2.47, "below_conduction_band_eV": 1.28}]}, "structure": {"cell": {"a": 18.967, "b": 3.665, "c": 4.107, "beta": 90.12}, "sites": [["V", "2a", 0, 0, 0], ["V", "2a", 0.3792, 0, 0.2066], ["W", "2a", 0.1899, 0, 0.0252], ["O", "2a", 0.0007, 0, 0.6158], ["O", "2a", 0.0908, 0, 0.0978], ["O", "2a", 0.1898, 0, 0.6052], ["O", "2a", 0.2884, 0, 0.1023], ["O", "2a", 0.3777, 0, 0.5907], ["O", "2a", 0.4806, 0, 0.0955], ["O", "2a", 0.6894, 0, 0.1147], ["O", "2a", 0.8981, 0, 0.112]], "relaxed_in": "r²SCAN", "starting_structure": "a calculated one from the Alexandria database"}, "ground_state": {"method": "r²SCAN", "program": "our DFT code", "energy_above_hull_meV_per_atom": 25, "magnetic_order": "none"}, "notes_on_the_results": {"notes": ["VASP then ran DD-RSH-CAM on two of the defect's structures and on the perfect cell, with the atoms held. Those are the states that were stable in r²SCAN or might become so, and the hybrid hasn't tested any other charge. The valence-band top is the perfect cell's highest level, moved by r²SCAN's step from its k-point to the true top, and the gap of 3.7 eV is DD-RSH-CAM's by our DFT code. These values leave out spin–orbit coupling, which hardly changes the ground state's gap. DD-RSH-CAM's share of exact exchange falls from 100% at short range to 19% at long range, which is the inverse of the crystal's electronic permittivity, and is half way between at 0.4 Å. Where a band edge is made of d levels whose shell isn't full, DD-RSH-CAM's gap can be far too wide: by 1 to 3 eV in the monoxides from MnO to NiO (Liu et al., 2020, J. Phys.: Condens. Matter 32, 015502). In our tests it is 0.7 eV too wide in TiO₂, whose shell is empty, and in LiCoO₂, whose cobalt has no moment, it is 6.5 eV where HSE06 gives 4.2. Our DFT code then ran each of VASP's DD-RSH-CAM supercells again, with its own PAW files, starting from VASP's spins, and sought no other spin. The hybrid's energies and forces, the potentials for its size corrections and the perfect cell's levels are all our DFT code's. VASP's runs give only the shapes and heights of the defect's orbitals, which decide whether a state counts, and the atoms' shares of the spin.", "As the Fermi level rises through the gap, the defect's charge goes from +1 to 0. (+1/0) lies 2.47 eV above the valence-band top and 1.28 eV below the conduction-band bottom. No negative state was found to be stable in the gap (but no starting structure put a second electron into the first one's distortion).", "Counting from the valence-band top, the study from r²SCAN's energies, in HSE06's gap of 2.7 eV, has (+1/0) at 2.44 eV. That puts (+1/0) 0.22 eV below HSE06's conduction-band bottom. That study's energy at a charge of 0 isn't plain r²SCAN's, whose self-interaction tends to spread a carrier. The trapped electron's energy is taken from its orbital, as calculated in the same structure without that carrier.", "At a charge of +1, it has 1 O at 0.99 Å. At a charge of 0, with one unpaired electron and 69% of the atoms' spin on one V, it has 1 O at 0.98 Å.", "At a charge of 0, DD-RSH-CAM leaves a force of 3.0 eV/Å, net of any in the perfect cell, on an atom, so that state might gain up to some tenths of an eV by relaxing."]}, "run_times": {"this_property": ["Our DFT code, r²SCAN DFPT permittivity and Born charges with their ground state (11 atoms, 100 k-points, further k-points of its own for the field's response): 15 s on 16 vCPUs (AMD EPYC).", "Our DFT code, RPA@r²SCAN dielectric matrix at one q-point with its ground state (11 atoms, 6 k-points, 1,281 empty bands, 150 eV screening cutoff): 37 s on 16 vCPUs (AMD EPYC).", "Our DFT code, DD-RSH-CAM single point (11 atoms, 64 k-points): 71 s on 16 vCPUs (AMD EPYC).", "Our DFT code, DD-RSH-CAM's screened stand-in single point with band energies (11 atoms, 64 k-points, bands at 5 k-points): 1.7 min on 16 vCPUs (AMD EPYC).", "Our DFT code, r²SCAN single point (11 atoms, 60 k-points): 7 s on 4 vCPUs (AMD EPYC).", "Our DFT code, HSE06 single point with band energies (11 atoms, 64 k-points, bands at 5 k-points): 89 s on 16 vCPUs (AMD EPYC).", "Our DFT code, r²SCAN single point with band energies (11 atoms, 189 k-points, bands at 4 k-points): 16 s on 4 vCPUs (AMD EPYC).", "Our DFT code, r²SCAN DFPT Γ-point phonons, permittivity and Born charges with their ground state (11 atoms, 100 k-points, further k-points of its own for the field's response): 35 s on 16 vCPUs (AMD EPYC).", "Our DFT code, r²SCAN DFPT Γ-point phonons with their ground state (11 atoms, 432 k-points): 59 s on 16 vCPUs (AMD EPYC).", "pydefect, finite-size charge corrections, 17 runs: 2 to 4 s each on 4 vCPUs (Intel Xeon), summing to 50 s.", "Our DFT code, DD-RSH-CAM single point of a supercell, 3 runs (1 k-point): from 4.3 min (100 atoms) to 13 min (100 atoms, spin-polarised) on 4 vCPUs (Intel Xeon), summing to 22 min.", "Its runs, timed or not, include those on the perfect crystal, and the semilocal search for the defect's structures."]}}